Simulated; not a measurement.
{"formula": "Bi2Cu2ThO4Te2", "space_group": "I4/mmm", "property": "band gap", "method": {"name": "HSE06, without phonons or spin–orbit coupling, but for the values that name the coupling", "program": "dft", "known_error": "In our tests on 80 compounds of Cu or Ag, HSE06 missed the measured gap by 0.35 eV on average, and was usually too narrow."}, "notes": ["HSE06's band edges were sought on its k-mesh, at points where the ground state's bands lie at or near their edges, and where its own levels pointed to a narrower gap. So a place that symmetry doesn't fix is usually taken from those bands, and is only rough.", "The change that spin–orbit coupling makes to the gap is from HSE06 made self-consistent with it.", "Coordinates of k are in the reciprocal axes of the conventional cell.", "The remaining notes are on the crystal's structure and ground state.", "r²SCAN puts Cu's and Ag's filled d levels too high, so such a compound's gap is typically 0.8 to 1.5 eV too narrow, and can close."], "caution": "Some of these results are doubtful; see the notes after them.", "structure": {"cell": {"a": 4.004, "c": 25.024}, "sites": [["Bi", "4e", 0, 0, 0.3955], ["Cu", "4d", 0, 0.5, 0.25], ["Th", "2a", 0, 0, 0], ["O", "8g", 0, 0.5, 0.0552], ["Te", "4e", 0, 0, 0.1809]], "relaxed_in": "r²SCAN", "starting_structure": "a calculated one from the Alexandria database"}, "values": {"band_gap_eV": 0.35, "gap_type": "indirect", "valence_top_at": "near k = (0.39, 0, 0)", "conduction_bottom_at": "Γ", "least_direct_gap_eV": 0.67, "least_direct_gap_at": "Γ", "band_gap_with_spin_orbit_eV": 0.06, "gap_type_with_spin_orbit": "indirect, but nearly direct", "least_direct_gap_with_spin_orbit_eV": 0.08}, "ground_state": {"method": "r²SCAN", "program": "dft", "energy_above_hull_meV_per_atom": 38, "band_gap_eV": 0.0, "band_gap_with_spin_orbit_eV": 0.0, "magnetic_order": "none"}, "notes_on_the_results": {"notes": ["In so narrow a gap the coupling may have inverted the bands, which this calculation doesn't check."]}, "run_times": {"this_property": ["HSE06 single point with band energies, 9 runs (11 atoms): from 22 s (81 k-points, bands at 3 k-points) to 90 s (147 k-points, bands at 6 k-points) on 16 vCPUs (Intel Xeon), summing to 8.4 min.", "HSE06 single point, 2 runs (11 atoms): 18 s (81 k-points) and 37 s (147 k-points) on 16 vCPUs (Intel Xeon).", "HSE06+SOC single point with band energies, 4 runs (11 atoms, 81 k-points): from 3.2 min (bands at 3 k-points) to 4.3 min (bands at 2 k-points) on 32 vCPUs (Intel Xeon), summing to 15 min.", "Together these used 11 vCPU-hours."]}}